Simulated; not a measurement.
{"formula": "AuScSe2", "space_group": "R-3m", "property": "band gap", "method": {"name": "HSE06, without phonons or spin–orbit coupling, but for the values that name the coupling", "program": "dft", "known_error": "In our tests on 150 semiconductors to which it gave 1 to 4 eV, HSE06 missed the measured gap by 0.3 eV on average, and was up to about 1 eV too narrow in ionic ones."}, "notes": ["The change that spin–orbit coupling makes to the gap is from HSE06 made self-consistent with it.", "In our tests on 16 gaps under 4 eV, HSE06 with the coupling was 0.2 eV narrower than measured on average, and it can be 1 eV narrower in an ionic crystal.", "Coordinates of k are in the reciprocal axes of the conventional cell."], "structure": {"cell": {"a": 3.918, "c": 23.101}, "sites": [["Au", "3a", 0, 0, 0], ["Sc", "3b", 0, 0, 0.5], ["Se", "6c", 0, 0, 0.1038]], "relaxed_in": "r²SCAN+rVV10", "starting_structure": "a calculated one from the Alexandria database"}, "values": {"band_gap_eV": 1.54, "gap_type": "indirect", "valence_top_at": "zone-boundary point k = (0, 0, 1.5)", "conduction_bottom_at": "Γ", "least_direct_gap_eV": 2.22, "least_direct_gap_at": "Γ", "band_gap_with_spin_orbit_eV": 1.34, "least_direct_gap_with_spin_orbit_eV": 2.07}, "ground_state": {"method": "r²SCAN+rVV10", "program": "dft", "energy_above_hull_meV_per_atom": 106, "band_gap_eV": 0.85, "band_gap_with_spin_orbit_eV": 0.65, "magnetic_order": "none"}, "run_times": {"this_property": ["HSE06 single point with band energies, 2 runs (4 atoms): 7 s (49 k-points, bands at 1 k-point) and 21 s (196 k-points, bands at 4 k-points) on 16 vCPUs (AMD EPYC).", "HSE06+SOC single point with band energies (4 atoms, 49 k-points, bands at 1 k-point): 25 s on 16 vCPUs (AMD EPYC).", "Together these used 14 vCPU-minutes."]}}